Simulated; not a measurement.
{"formula": "CuSeO3·2H2O", "space_group": "P2_12_12_1", "property": "effective masses", "method": {"name": "r²SCAN without spin–orbit coupling or phonons, as the bare bands' conductivity masses, averaged over each edge's carriers at 300 K", "program": "The DFT code and BoltzTraP2 26.3.1"}, "notes": ["A carrier's mass is the harmonic mean over directions.", "The distance to the next band is the least at one k-point, among the states within 0.1 eV of the edge.", "The moments are held in their order, which a real crystal may have lost at 300 K. Another order, even of nearly the same energy, can halve or double a heavy mass.", "Coordinates of k are in the reciprocal axes of the conventional cell.", "The remaining notes are on the crystal's structure and ground state.", "r²SCAN can choose the wrong magnetic order, or give one to a crystal that really has none."], "caution": "Some of these results are doubtful; see the notes after them.", "structure": {"cell": {"a": 6.606, "b": 7.365, "c": 9.174}, "sites": [["Cu", "4a", 0.2277, 0.0381, 0.4029], ["H", "4a", -0.0105, 0.9491, 0.1576], ["H", "4a", 0.0694, 0.6477, 0.3189], ["H", "4a", 0.1213, 0.3159, 0.5563], ["H", "4a", 0.1901, 0.6238, 0.9592], ["Se", "4a", 0.0224, 0.791, 0.6403], ["O", "4a", 0.002, 0.9793, 0.5315], ["O", "4a", 0.0191, 0.8915, 0.8096], ["O", "4a", 0.046, 0.064, 0.1901], ["O", "4a", 0.1884, 0.2959, 0.4603], ["O", "4a", 0.2228, 0.2177, 0.8618]], "relaxed_in": "r²SCAN", "starting_structure": "a measured one from the Crystallography Open Database"}, "values": {"electron_mass_mₑ": 8.3, "electron_masses_by_direction_mₑ": {"along c": 3.7, "along a": 20, "along b": 23}, "electron_density_of_states_mass_mₑ": 10, "effective_density_of_conduction_states_at_300_K_per_cm3": 8.3e+20, "conduction_bottom_at": "zone-boundary point k = (0.5, 0, 0)", "distance_to_the_next_conduction_band_of_its_spin_eV": 0.04, "hole_mass_mₑ": 13, "hole_masses_by_direction_mₑ": {"along c": 5.8, "along a": 34, "along b": 43}, "hole_density_of_states_mass_mₑ": 12, "effective_density_of_valence_states_at_300_K_per_cm3": 1.1e+21, "valence_top_at": "near k = (0.33, 0.25, 0)", "distance_to_the_next_valence_band_of_its_spin_eV": 0.0}, "ground_state": {"method": "r²SCAN", "program": "dft", "energy_above_hull_meV_per_atom": 0, "magnetic_order": "antiferromagnetic"}, "notes_on_the_results": {"notes": ["HSE06 puts the valence top at zone-boundary point k = (0.5, 0.5, 0), so the holes' masses may differ from these.", "The gap of these bands, 1.76 eV, is well under HSE06's, 4.15, but HSE06 can overstate the gaps of such compounds, so either may be the nearer.", "The remaining notes are on the crystal's structure and ground state.", "Without a U, the gap in r²SCAN of a compound with moments on an open d shell can be several times too narrow."], "on_the_method": {"known_error": "We have no test on magnets or on bands as narrow as its electrons' and holes', whose masses depend strongly on the functional, and whose real carriers often hop as small polarons."}}, "run_times": {"this_property": ["r²SCAN single point with band energies, 6 runs (44 atoms, 96 k-points, spin-polarised): from 48 s (bands at 1 k-point) to 5.6 min (bands at 320 k-points) on 16 vCPUs (AMD EPYC), summing to 20 min.", "BoltzTraP2, band interpolation and Boltzmann transport (44 atoms, 12 bands, 539 irreducible k-points): 6 s on 4 vCPUs (AMD EPYC).", "Together these used 5.3 vCPU-hours."]}}